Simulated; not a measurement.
{"formula": "La8IrPt2", "space_group": "C2/m", "property": "plasma frequency and Fermi velocity", "method": {"name": "r²SCAN", "program": "The DFT code and BoltzTraP2 26.3.1", "known_error": "In our tests on 28 metals, its plasma frequencies missed the measured ones by 13% in the median and were mostly too high, most of all in the magnets Fe and FeSn, at 1.7 and 2.6 times the measured."}, "notes": ["BoltzTraP2 interpolated the bands from 3345 irreducible k-points. The sums over the Fermi surface are at 300 K, without spin–orbit coupling. The plasma frequency is Drude's, unscreened. All electrons are taken to have one mean free path λ, which isn't calculated. Correlations that make electrons heavier are left out.", "These are the figures of the magnetic order that is given, and can change much with that order."], "caution": "The crystal's structure or ground state is in some doubt; see the notes after the results.", "structure": {"cell": {"a": 19.255, "b": 4.06, "c": 9.309, "beta": 93.82}, "sites": [["La", "4i", 0.0953, 0, 0.5348], ["La", "4i", 0.1534, 0, 0.9721], ["La", "4i", 0.2746, 0, 0.6657], ["La", "4i", 0.4921, 0, 0.7918], ["Ir", "2a", 0, 0, 0], ["Pt", "4i", 0.3344, 0, 0.264]], "relaxed_in": "r²SCAN", "starting_structure": "a calculated one from the Alexandria database"}, "values": {"plasma_frequency_eV": 2.15, "rms_fermi_velocity_1e5_m_per_s": 2.56, "resistivity_times_mean_free_path_1e-16_ohm_m2": 29.1, "lowest_plasma_frequency_eV": 2.07, "highest_plasma_frequency_eV": 2.19, "resistivity_times_mean_free_path_along_best_axis_1e-16_ohm_m2": 27.7, "resistivity_times_mean_free_path_along_worst_axis_1e-16_ohm_m2": 31.2, "spin_polarisation_of_current_percent": 10}, "ground_state": {"method": "r²SCAN", "program": "dft", "energy_above_hull_meV_per_atom": 42, "magnetic_order": "ferromagnetic", "kind_of_order_is_decided_in_this_method": false}, "notes_on_the_results": {"notes": ["The plasma frequency is 2.07 eV at 24° from [101] and 2.19 across that direction, with a root mean square of 2.15.", "The resistivity times λ is 27.7 × 10⁻¹⁶ Ω m² along b, 28.6 at 21° from [10−1] and 31.2 at 18° from [101], with a harmonic mean of 29.1.", "The mean plasma frequency is 1.60 eV for the majority spin and 1.44 eV for the minority spin, which add in squares. In these sums the two spins have 0.48 and 0.41 states per eV and atom, with root-mean-square velocities of 2.59 and 2.53 × 10⁵ m/s. With one relaxation time, the current's spin polarisation is 10%, in favour of the majority spin.", "The remaining notes are on the crystal's structure and ground state.", "The magnetic order is undecided, since a rougher run with opposed spins, which are slight within the atomic spheres, ended near or below parallel spins and wasn't followed up. DFT often gives a metal weak moments that the real one lacks, so this one's may not be real."]}, "run_times": {"this_property": ["r²SCAN single point with band energies, 15 runs (11 atoms, 240 k-points, spin-polarised): from 94 s (bands at 69 k-points) to 2.6 min (bands at 558 k-points) on 16 vCPUs (AMD EPYC), summing to 31 min.", "BoltzTraP2, band interpolation and Boltzmann transport, 4 runs (11 atoms): from 3 s (18 bands, 157 irreducible k-points) to 12 s (18 bands, 1,202 irreducible k-points) on 4 vCPUs (AMD EPYC), summing to 24 s.", "BoltzTraP2, band interpolation and Boltzmann transport (11 atoms, 18 bands, 3,345 irreducible k-points): 32 s on 32 vCPUs (Intel Xeon).", "Together these used 8.7 vCPU-hours."]}}